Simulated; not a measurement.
{"material": "amorphous As₂₇In₁₈Ge₁₀Se₄₅", "family": "selector and phase-change alloys", "design": {"base": "Se", "second": "As", "second_percent": 27, "third": "In", "third_percent": 18, "fourth": "Ge", "fourth_percent": 10}, "nominal_atomic_percent": {"As": 27.0, "Ge": 10.0, "In": 18.0, "Se": 45.0}, "method": "One cell of this glass, which learned potentials quenched from the melt and DFT then relaxed. One cell's values scatter about the glass's. The melts were cooled under a load, which was chosen to bring six trial glasses near their measured densities. So fast a quench leaves more disorder than a real glass has, and the composition may really crystallise or unmix. VASP then calculated the cells in r²SCAN+rVV10 at one k-point, without spin. A cell counts as relaxed if no force is over 0.15 eV/Å. A learned potential proposes how the ions follow a strain or a field, and directions in which it slides are pinned. That can leave one cell's modulus a fifth too high. The moduli are Voigt's averages, an upper bound. Neighbours are counted within 0.4 Å of the sum of their covalent radii but not across four-membered rings, and their means are over the atoms. The mean bond length averages each kind of bond's median. The formation energy is from the elements' crystals and molecules, whose runs had their own cutoff and k-meshes, with no correction. The electrons' responses are plain r²SCAN's. The spectrum is of independent electrons on a finer mesh, with the empty bands raised by HSE06's shift. Tauc's line is fitted where α is 100,000 to 400,000 per cm. The index is at 1550 nm, from that spectrum alone. The index leaves out the defects' absorption, below the Tauc gap or under 0.25 eV in r²SCAN. A nearly gapless cell's index can be a fifth from the others'.", "check_against_measurements": {"summary": "Against measurements on chalcogenide films and glasses, this method's mean error, and its root-mean-square error in a change, were: density 3% low and 4% (32 cases, and 1 with no value); Young's modulus 14% low and 20% (32 cases); index 7% high and 11% (18 cases); dielectric constant κ 4% high and 24% (8 cases, and 2 with no value); Tauc gap 22% low and 29% (27 cases). Over amorphous materials of all sorts, they were 1% high and 2% for 50 bond lengths, and 1% high and 13% for 53 coordination numbers. Between like materials the Tauc gap did no better than predicting no change. There were too few cases to judge dielectric constant κ. No formation energy or thermal conductivity was compared.", "properties": {"density": {"bar": "met", "least_change_taken_as_resolved": "10%"}, "Young's modulus": {"bar": "missed, with an error in a change of 20%, against a bar of 13% and 44% for predicting no change", "least_change_taken_as_resolved": "22%"}, "refractive index": {"bar": "missed, with an error in a change of 11%, against a bar of 3.5% and 22% for predicting no change", "least_change_taken_as_resolved": "13%"}, "mean bond length": {"bar": "missed, with an error in a change of 2.7% among films, against a bar of 2% and 22% for predicting no change", "least_change_taken_as_resolved": "4%"}, "mean coordination number": {"bar": "missed, with an error in a change of 13% (15% among films), against a bar of 10% and 69% for predicting no change", "least_change_taken_as_resolved": "17%"}}, "failed": {"Tauc gap, between like materials": "an error in a change of 29%, against a bar of 9% and 24% for predicting no change"}}, "atoms_in_the_cell": {"As": 26, "Ge": 10, "In": 18, "Se": 44}, "density_g_per_cm3": 5.072, "youngs_modulus_gpa": 30.479, "mean_coordination": 3.204, "mean_bond_length_angstrom": 2.576, "formation_energy_ev_per_atom": -0.275, "static_dielectric_constant": 15.534, "refractive_index": 3.155, "tauc_gap_ev": 1.115, "bulk_modulus_gpa": 23.727, "shear_modulus_gpa": 11.851, "electronic_dielectric_constant": 9.388, "hse06_gap_between_levels_at_gamma_ev": 0.934, "failures": [], "structure_from_the_learned_potential": {"cubic_cell_side_angstrom": 13.871, "positions_angstrom": {"As": [[9.31, 12.019, 3.748], [13.207, 0.549, 1.715], [8.135, 12.872, 7.431], [0.399, 1.727, 12.186], [5.462, 12.511, 12.78], [2.371, 9.738, 1.837], [12.205, 0.414, 6.014], [5.866, 11.128, 0.949], [4.461, 0.559, 0.163], [2.543, 7.462, 2.905], [4.112, 9.626, 0.091], [10.812, 13.76, 1.485], [1.751, 2.798, 0.054], [4.64, 1.551, 3.833], [13.428, 12.163, 2.754], [8.734, 11.029, 5.954], [7.659, 2.207, 1.016], [9.694, 1.875, 2.458], [3.148, 11.564, 12.735], [2.895, 6.634, 0.599], [6.12, 1.915, 5.852], [6.104, 0.515, 2.085], [10.919, 12.4, 8.737], [2.508, 12.993, 0.792], [0.31, 13.495, 13.506], [10.559, 0.461, 13.031]], "Ge": [[7.61, 9.736, 13.802], [12.81, 10.732, 9.125], [4.362, 3.956, 3.398], [11.659, 12.419, 4.459], [1.055, 5.104, 13.831], [5.895, 13.473, 6.75], [9.164, 4.316, 8.271], [7.794, 10.538, 9.534], [0.592, 11.162, 5.951], [6.38, 10.337, 5.511]], "In": [[13.796, 7.044, 2.891], [4.416, 7.541, 5.354], [2.863, 6.297, 10.219], [0.229, 0.825, 8.337], [3.871, 1.316, 9.016], [10.632, 9.968, 11.771], [6.485, 4.348, 10.427], [0.475, 8.524, 11.435], [10.805, 7.095, 4.485], [10.462, 7.139, 0.967], [12.344, 3.972, 6.114], [2.175, 3.456, 6.503], [4.025, 3.353, 12.842], [9.669, 1.022, 6.542], [8.982, 7.005, 10.732], [10.032, 3.481, 11.26], [7.603, 6.958, 3.533], [1.655, 8.429, 7.923]], "Se": [[5.493, 2.092, 11.11], [1.203, 12.817, 4.39], [8.166, 0.775, 13.006], [1.871, 0.573, 10.592], [12.171, 10.518, 5.837], [2.874, 6.086, 7.602], [4.99, 12.196, 4.981], [1.91, 9.24, 5.513], [0.979, 11.75, 8.254], [4.819, 3.267, 7.416], [9.663, 3.761, 6.031], [0.055, 3.566, 8.148], [11.737, 8.74, 2.637], [8.743, 7.637, 5.775], [13.147, 10.884, 11.524], [9.674, 10.823, 0.171], [12.96, 5.166, 1.277], [13.069, 6.384, 5.479], [0.888, 8.549, 0.298], [5.855, 5.309, 4.779], [2.107, 4.316, 4.046], [4.791, 4.821, 1.214], [12.82, 2.085, 4.445], [7.794, 7.539, 0.897], [5.545, 8.982, 7.272], [8.542, 0.434, 4.078], [11.297, 2.726, 13.339], [9.449, 12.187, 10.645], [2.82, 8.95, 10.235], [0.539, 5.794, 11.483], [4.93, 12.88, 8.824], [7.068, 8.986, 11.58], [8.674, 2.256, 9.321], [7.37, 5.86, 8.507], [9.826, 9.036, 9.252], [12.034, 0.315, 9.831], [9.757, 5.315, 2.755], [11.197, 7.416, 12.387], [8.195, 5.008, 12.325], [2.292, 0.835, 6.757], [10.975, 5.224, 9.475], [13.067, 8.326, 8.794], [4.747, 5.803, 11.809], [5.818, 9.084, 3.542]]}}, "structure_relaxed_by_dft": {"cubic_cell_side_angstrom": 13.907, "positions_angstrom": {"As": [[9.398, 12.03, 3.664], [13.245, 0.617, 1.729], [8.174, 12.698, 7.343], [0.509, 1.759, 12.228], [5.471, 12.564, 12.827], [2.319, 9.702, 1.807], [12.196, 0.448, 6.088], [5.843, 11.142, 0.976], [4.463, 0.548, 0.201], [2.616, 7.4, 2.764], [4.092, 9.647, 0.05], [10.855, 13.846, 1.478], [1.784, 2.815, 0.132], [4.643, 1.521, 3.828], [13.463, 12.264, 2.776], [8.766, 10.912, 5.804], [7.66, 2.212, 1.004], [9.685, 1.888, 2.505], [3.15, 11.595, 12.707], [2.609, 6.806, 0.358], [6.172, 1.739, 5.847], [6.142, 0.483, 2.104], [10.995, 12.644, 8.806], [2.51, 12.969, 0.793], [0.364, 13.546, 13.559], [10.567, 0.464, 13.033]], "Ge": [[7.598, 9.746, 13.839], [12.808, 10.833, 9.126], [4.532, 3.95, 3.439], [11.708, 12.467, 4.522], [0.926, 5.071, 13.866], [5.886, 13.352, 6.774], [9.13, 4.387, 8.225], [7.72, 10.751, 9.405], [0.658, 11.146, 5.978], [6.391, 10.227, 5.465]], "In": [[13.891, 7.057, 2.915], [4.357, 7.366, 5.523], [2.719, 6.166, 10.442], [0.258, 0.805, 8.322], [3.954, 1.344, 9.041], [10.522, 10.127, 11.701], [6.477, 4.436, 10.541], [0.053, 8.385, 11.381], [10.857, 7.167, 4.501], [10.589, 7.169, 0.965], [12.377, 4.012, 6.098], [2.255, 3.529, 6.578], [4.124, 3.453, 13.064], [9.612, 1.054, 6.641], [8.923, 7.123, 10.684], [10.185, 3.562, 11.183], [7.619, 6.942, 3.539], [1.677, 8.364, 7.991]], "Se": [[5.497, 2.16, 11.212], [1.233, 12.868, 4.402], [8.188, 0.742, 13.042], [1.933, 0.587, 10.62], [12.211, 10.568, 5.893], [2.945, 5.991, 7.842], [4.967, 12.097, 5.012], [2.071, 9.249, 5.602], [0.968, 11.825, 8.319], [5.009, 3.204, 7.395], [9.668, 3.825, 5.986], [0.036, 3.549, 8.151], [11.825, 8.813, 2.647], [8.782, 7.651, 5.826], [13.084, 10.927, 11.538], [9.645, 10.904, 0.122], [12.89, 5.18, 1.321], [13.153, 6.433, 5.509], [0.779, 8.537, 0.209], [6.106, 5.14, 4.812], [2.242, 4.305, 4.083], [4.944, 4.856, 1.303], [12.784, 2.072, 4.449], [7.903, 7.56, 0.866], [5.778, 9.034, 7.381], [8.585, 0.365, 4.114], [11.363, 2.727, 13.309], [9.4, 12.422, 10.587], [2.568, 8.832, 10.445], [0.342, 5.603, 11.535], [5.073, 12.936, 8.947], [7.059, 9.068, 11.591], [8.772, 2.276, 9.282], [7.305, 5.911, 8.539], [9.776, 9.212, 9.21], [12.205, 0.363, 10.012], [9.812, 5.363, 2.785], [11.208, 7.545, 12.342], [8.335, 5.054, 12.315], [2.372, 0.872, 6.78], [10.946, 5.392, 9.383], [13.004, 8.396, 8.726], [4.771, 5.884, 11.938], [5.825, 8.988, 3.506]]}}, "run_times": ["melt and quench on a learned NEP in LAMMPS, and an anneal on PET-MAD-S 1.6, 6 runs (98 to 102 atoms): 1,529 to 1,783 s each on 4 vCPUs (AMD EPYC).", "r²SCAN+rVV10 relaxation in VASP, 6 runs (98 to 102 atoms): 498 to 1,572 s each on 16 vCPUs (AMD EPYC).", "r²SCAN response to a field in VASP, 3 runs (98 to 102 atoms): 1,123 to 2,366 s each on 16 vCPUs (AMD EPYC, Intel Xeon).", "r²SCAN+rVV10 force constants in VASP, 3 runs (98 to 102 atoms): 425 to 597 s each on 16 vCPUs (AMD EPYC, Intel Xeon).", "r²SCAN+rVV10 elastic constants in VASP, 6 runs (98 to 102 atoms): 703 to 1,461 s each on 16 vCPUs (AMD EPYC, Intel Xeon).", "HSE06 levels in VASP, 4 runs (98 to 102 atoms): 175 to 240 s each on 16 vCPUs (AMD EPYC).", "r²SCAN optical spectrum in VASP, 4 runs (98 to 102 atoms): 309 to 824 s each on 16 vCPUs (AMD EPYC, Intel Xeon).", "r²SCAN response to a field in VASP, with no result: 129 s on 16 vCPUs (AMD EPYC)."]}